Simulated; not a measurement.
{"material": "amorphous SiO₂/largely crystalline HfO₂ with an oxide layer of 75% Lu and 25% W", "family": "dipole layers between amorphous silica and largely crystalline hafnia", "design": {"dopant": "W", "codopant": "Lu", "share": 75}, "added_cations_1e14_per_cm2": {"Lu": 5.44, "W": 1.81}, "method": "Learned potentials made this structure. NEP89 quenched the two films, and PET-MAD relaxed them, and then, with every mass set to 25 u, melted the middle of the stack at 5000 K, held it at 3200 K for 4.5 ps, cooled it to 1400 K in 9 ps and then to 100 K, and relaxed it. r²SCAN at 500 eV (PAW, Γ point, dipole correction) then relaxed it for up to 12 steps, towards 0.12 eV/Å. Atoms tagged 0 stayed where the potentials put them, and those tagged 2 moved as one body. The undoped stacks' and crystalline oxides' values were calculated beforehand in the DFT code, with the same PAW files. A threshold shift is the vacuum step of a blank, which is the same stack with a layer of HfO₂, less this stack's.", "check_against_measurements": "This method missed its check: for six elements, differences between mean shifts were 0.32 V off, where 0.25 was allowed and predicting no change gives 0.44. That supports a large change's direction, and not its size. The other quantities are unchecked. No measured shift was compared for Lu. No measured shift was compared for W.", "limits": "There is no silicon channel, gate metal or fixed charge, and the layer was put at the interface by hand. The potentials have no explicit long-range electrostatics. PET-MAD's energies favour large dipoles more than r²SCAN's do, so it probably exaggerates differences between layers. The slab's free faces can set its gap. The melt's height is fixed by an assumed volume for each oxide, which the added thickness mostly repeats.", "note": "This is one small glass. Its step scatters from glass to glass by 0.6 to 1.2 V, depending on the layer, so only the mean of many is a prediction. A state's shares are as the DFT code divides it among the atoms, and another division would give other shares.", "zero_of_the_shifts": "The blank only adds HfO₂ to HfO₂, which should shift nothing, yet its vacuum step lies 0.26 ± 0.05 V from that of the stack with no layer, for an unknown cause. So the zero of these shifts is unsure by about that much, and those from the blank were mostly more negative than the measured ones. This layer's mean shift is negative from the blank and positive from the stack with no layer, so the calculation doesn't show which way it moves a threshold.", "threshold_shift_of_all_cells_V": {"mean": -0.104, "standard_error": 0.07, "cells": 127, "mean_from_the_stack_with_no_layer": 0.164}, "r2SCAN": {"vacuum_step_hafnia_less_silica_eV": -0.332, "slab_gap_eV": 3.546, "highest_filled_state_shares": {"Si": 0.0, "O": 0.95, "Hf": 0.05, "Lu": 0.0, "W": 0.0}, "lowest_empty_state_shares": {"Si": 0.01, "O": 0.39, "Hf": 0.01, "Lu": 0.02, "W": 0.57}, "threshold_shift_V": -0.065, "largest_force_left_eV_per_angstrom": 0.069, "dopants": {"Lu": {"effective_coordination_number": 5.49, "oxygen_bond_angstrom": 2.216, "share_of_its_oxygens_on_Si": 0.52, "share_of_its_oxygens_on_Hf": 0.55}, "W": {"effective_coordination_number": 4.98, "oxygen_bond_angstrom": 1.868, "share_of_its_oxygens_on_Si": 0.45, "share_of_its_oxygens_on_Hf": 0.18}}, "Si_O_Si_bridges": 38, "oxygens_on_one_Si": 20, "O_O_bonds": 0}, "structure_from_the_learned_potentials": {"cell_angstrom": [10.5, 10.5, 31.0], "elements": "Si O O Si Si Si Si O O Si Si O Si O O O O O O Si O O Si O O O O Si O Si O Si O O O O O O Si O O O Si O Si O Si Si O Si O Si Si O O Si O O O O O O O Si O Si O O O O O O O O O O Hf O O O O O O Hf Hf O Hf Hf Hf Hf O Hf O O Hf Hf Hf O O O O O O Hf Hf O O O O O O O Hf O O Hf O O O O O Hf O Hf O O O O O O O Hf O Hf O Hf Hf O O O Hf O Hf Hf O O Lu O Lu O O Lu Lu O O O Lu W O O Lu O O O O W O", "tags": "11100111110010101000110110011010100010101011100001110010100110110111010111121121121111111211121121112122112111212211122121112212122112112111221111111111111111111111111", "positions_angstrom": [[7.749, 4.164, 17.279], [4.097, 4.306, 10.994], [1.96, 5.769, 11.006], [3.596, 3.694, 6.866], [5.059, 10.08, 8.686], [10.101, 4.908, 14.276], [3.69, 1.444, 16.125], [7.938, 10.055, 11.426], [9.494, 1.584, 12.13], [2.751, 9.262, 13.39], [6.963, 6.134, 8.453], [6.933, 4.547, 8.744], [9.432, 0.069, 11.471], [4.485, 0.013, 5.475], [4.266, 6.638, 12.135], [4.47, 0.942, 7.989], [3.346, 1.858, 10.389], [0.477, 1.61, 8.133], [4.698, 9.013, 7.538], [1.615, 8.083, 7.324], [4.122, 1.027, 14.62], [10.268, 5.84, 9.592], [4.222, 6.594, 6.818], [0.065, 3.901, 11.451], [7.974, 3.548, 11.053], [10.227, 4.294, 7.475], [6.672, 10.283, 8.852], [3.973, 0.649, 11.284], [0.186, 1.47, 15.596], [5.058, 1.201, 6.472], [7.746, 0.552, 17.346], [3.952, 9.093, 6.074], [10.106, 0.05, 9.991], [4.401, 7.62, 5.538], [2.312, 8.982, 6.115], [0.42, 6.954, 7.252], [1.913, 8.017, 12.716], [8.428, 6.353, 7.75], [4.239, 3.141, 9.887], [5.656, 6.439, 7.561], [10.299, 9.604, 12.495], [4.059, 3.789, 8.413], [5.376, 1.75, 13.818], [5.067, 1.334, 12.276], [7.191, 3.246, 9.642], [4.502, 2.638, 6.022], [7.608, 0.792, 7.953], [0.862, 3.185, 7.95], [8.03, 2.126, 8.825], [5.003, 7.246, 13.459], [4.178, 8.6, 13.852], [0.78, 4.868, 10.389], [9.959, 5.845, 7.991], [2.048, 3.235, 6.85], [6.64, 5.266, 16.672], [10.395, 0.1, 8.386], [6.841, 7.039, 9.748], [1.39, 3.783, 9.376], [3.802, 5.15, 6.217], [4.513, 9.994, 10.222], [6.813, 1.237, 14.247], [8.996, 0.065, 7.524], [9.003, 5.022, 17.827], [3.279, 5.386, 11.853], [0.916, 9.347, 8.125], [9.257, 3.159, 11.961], [5.764, 2.603, 9.98], [2.91, 10.387, 12.241], [6.688, 1.162, 6.637], [8.966, 5.742, 15.116], [2.917, 7.122, 7.733], [6.566, 7.36, 13.176], [6.99, 1.168, 20.204], [1.863, 6.941, 19.157], [9.914, 2.477, 18.181], [6.633, 0.281, 25.525], [3.704, 4.623, 15.028], [3.779, 10.058, 21.441], [8.563, 6.058, 23.885], [9.043, 7.672, 21.782], [7.957, 3.362, 15.881], [9.827, 4.017, 23.143], [5.553, 8.378, 16.854], [10.013, 4.105, 19.494], [2.992, 8.135, 20.449], [2.856, 4.799, 13.31], [0.508, 8.847, 19.025], [5.511, 5.652, 20.711], [0.06, 2.378, 22.176], [5.161, 5.858, 24.394], [9.445, 9.82, 20.238], [5.464, 2.497, 22.641], [4.477, 7.21, 19.392], [3.474, 9.449, 24.353], [5.9, 10.101, 20.824], [10.18, 5.945, 22.512], [7.5, 7.636, 23.178], [1.389, 0.935, 21.296], [3.514, 5.133, 20.768], [3.16, 2.998, 16.02], [6.546, 4.859, 25.368], [5.052, 6.107, 14.663], [0.266, 7.559, 23.648], [5.393, 9.9, 24.334], [5.984, 10.132, 17.626], [6.613, 8.305, 21.441], [7.307, 2.724, 23.435], [1.017, 8.399, 21.067], [3.635, 7.474, 22.188], [3.955, 2.177, 21.27], [1.885, 2.521, 23.269], [2.386, 9.673, 19.17], [2.638, 0.593, 23.097], [5.959, 7.928, 24.505], [9.217, 7.32, 11.856], [8.145, 7.71, 19.914], [2.804, 2.736, 18.812], [6.279, 0.313, 22.717], [4.519, 4.145, 23.371], [7.329, 3.161, 18.446], [3.407, 6.589, 24.896], [2.681, 4.119, 22.279], [1.074, 3.849, 20.922], [8.79, 1.038, 19.125], [8.442, 9.315, 23.796], [9.786, 0.849, 23.24], [9.354, 5.608, 20.621], [8.798, 2.445, 25.474], [4.897, 4.704, 18.745], [1.734, 5.684, 22.862], [4.354, 1.335, 23.921], [2.825, 5.145, 18.829], [0.988, 4.702, 18.105], [8.075, 0.974, 24.355], [6.929, 9.219, 19.161], [10.153, 9.322, 22.466], [8.2, 4.1, 24.57], [2.387, 0.722, 16.765], [9.344, 2.44, 20.597], [6.158, 6.047, 22.614], [2.357, 7.717, 23.652], [1.352, 9.648, 23.401], [2.852, 1.005, 19.886], [5.346, 6.551, 17.628], [9.055, 3.831, 13.475], [10.207, 7.797, 14.649], [1.147, 2.778, 16.966], [1.818, 9.761, 14.634], [7.364, 8.094, 11.377], [5.279, 3.416, 14.211], [5.05, 1.388, 16.986], [10.349, 6.39, 16.799], [5.462, 2.668, 19.226], [6.846, 6.349, 19.285], [9.482, 7.614, 18.433], [0.966, 8.446, 16.924], [7.062, 4.927, 14.552], [0.644, 10.131, 16.1], [0.661, 4.469, 15.426], [9.511, 9.849, 15.537], [8.475, 1.324, 15.468], [0.33, 5.838, 13.185], [4.786, 0.334, 19.203], [6.031, 3.761, 21.033], [3.54, 5.733, 16.87], [0.068, 7.756, 12.967], [0.035, 0.042, 17.952]]}, "structure_after_r2SCAN": {"cell_angstrom": [10.5, 10.5, 31.0], "elements": "Si O O Si Si Si Si O O Si Si O Si O O O O O O Si O O Si O O O O Si O Si O Si O O O O O O Si O O O Si O Si O Si Si O Si O Si Si O O Si O O O O O O O Si O Si O O O O O O O O O O Hf O O O O O O Hf Hf O Hf Hf Hf Hf O Hf O O Hf Hf Hf O O O O O O Hf Hf O O O O O O O Hf O O Hf O O O O O Hf O Hf O O O O O O O Hf O Hf O Hf Hf O O O Hf O Hf Hf O O Lu O Lu O O Lu Lu O O O Lu W O O Lu O O O O W O", "tags": "11100111110010101000110110011010100010101011100001110010100110110111010111121121121111111211121121112122112111212211122121112212122112112111221111111111111111111111111", "positions_angstrom": [[7.453, 4.282, 17.254], [4.063, 4.322, 10.995], [1.918, 5.812, 10.942], [3.596, 3.694, 6.866], [5.059, 10.08, 8.686], [9.952, 4.95, 14.256], [3.476, 1.539, 16.118], [7.884, 10.127, 11.407], [9.491, 1.596, 12.095], [2.569, 9.301, 13.359], [6.963, 6.134, 8.453], [6.933, 4.547, 8.744], [9.393, 0.09, 11.452], [4.485, 0.013, 5.475], [4.181, 6.688, 12.097], [4.47, 0.942, 7.989], [3.309, 1.867, 10.345], [0.477, 1.61, 8.133], [4.698, 9.013, 7.538], [1.615, 8.083, 7.324], [3.971, 1.082, 14.643], [10.226, 5.829, 9.594], [4.222, 6.594, 6.818], [0.055, 3.905, 11.454], [7.967, 3.562, 11.042], [10.227, 4.294, 7.475], [6.672, 10.283, 8.852], [3.887, 0.659, 11.272], [0.012, 1.586, 15.584], [5.058, 1.201, 6.472], [7.468, 0.624, 17.32], [3.952, 9.093, 6.074], [10.083, 0.038, 9.98], [4.401, 7.62, 5.538], [2.312, 8.982, 6.115], [0.42, 6.954, 7.252], [1.768, 8.012, 12.737], [8.428, 6.353, 7.75], [4.224, 3.151, 9.892], [5.656, 6.439, 7.561], [10.239, 9.626, 12.477], [4.059, 3.789, 8.413], [5.207, 1.826, 13.835], [4.926, 1.367, 12.296], [7.182, 3.246, 9.643], [4.502, 2.638, 6.022], [7.608, 0.792, 7.953], [0.862, 3.185, 7.95], [8.03, 2.126, 8.825], [4.84, 7.316, 13.455], [4.01, 8.666, 13.824], [0.752, 4.864, 10.38], [9.959, 5.845, 7.991], [2.048, 3.235, 6.85], [6.347, 5.37, 16.634], [10.395, 0.1, 8.386], [6.834, 7.042, 9.746], [1.39, 3.783, 9.376], [3.802, 5.15, 6.217], [4.51, 10.008, 10.231], [6.656, 1.329, 14.245], [8.996, 0.065, 7.524], [8.694, 5.167, 17.784], [3.216, 5.42, 11.812], [0.916, 9.347, 8.125], [9.24, 3.166, 11.961], [5.751, 2.615, 9.997], [2.782, 10.392, 12.177], [6.688, 1.162, 6.637], [8.78, 5.767, 15.053], [2.917, 7.122, 7.733], [6.412, 7.44, 13.212], [6.654, 1.239, 20.107], [1.471, 7.079, 19.107], [9.598, 2.596, 18.118], [6.238, 0.396, 25.486], [3.445, 4.707, 15.006], [3.411, 10.149, 21.416], [8.168, 6.172, 23.846], [8.657, 7.78, 21.753], [7.688, 3.467, 15.87], [9.432, 4.132, 23.105], [5.244, 8.485, 16.835], [9.647, 4.214, 19.456], [2.626, 8.249, 20.426], [2.712, 4.846, 13.242], [0.16, 8.968, 18.996], [5.138, 5.729, 20.678], [-0.329, 2.489, 22.147], [4.765, 5.972, 24.356], [9.108, 9.936, 20.202], [5.062, 2.624, 22.618], [4.039, 7.225, 19.322], [3.078, 9.564, 24.314], [5.546, 10.203, 20.787], [9.786, 6.063, 22.48], [7.104, 7.75, 23.14], [1.017, 1.058, 21.251], [3.143, 5.214, 20.723], [2.916, 3.068, 15.965], [6.15, 4.974, 25.33], [4.825, 6.171, 14.642], [-0.13, 7.673, 23.61], [4.998, 10.015, 24.296], [5.69, 10.223, 17.613], [6.234, 8.407, 21.396], [6.912, 2.839, 23.397], [0.658, 8.48, 21.046], [3.258, 7.562, 22.162], [3.574, 2.263, 21.246], [1.49, 2.635, 23.231], [2.03, 9.773, 19.164], [2.242, 0.707, 23.059], [5.563, 8.043, 24.466], [9.004, 7.412, 11.907], [7.805, 7.773, 19.872], [2.444, 2.817, 18.76], [5.883, 0.428, 22.679], [4.124, 4.259, 23.333], [7.036, 3.313, 18.45], [3.011, 6.704, 24.858], [2.281, 4.237, 22.24], [0.675, 3.972, 20.904], [8.487, 1.15, 19.078], [8.046, 9.43, 23.758], [9.39, 0.964, 23.201], [8.959, 5.727, 20.57], [8.402, 2.559, 25.436], [4.558, 4.787, 18.688], [1.338, 5.798, 22.824], [3.958, 1.45, 23.883], [2.5, 5.331, 18.78], [0.667, 4.826, 18.101], [7.68, 1.088, 24.317], [6.578, 9.286, 19.133], [9.762, 9.433, 22.442], [7.804, 4.215, 24.531], [2.196, 0.773, 16.749], [8.976, 2.555, 20.551], [5.776, 6.153, 22.57], [1.961, 7.831, 23.614], [0.956, 9.762, 23.362], [2.504, 1.105, 19.85], [5.028, 6.65, 17.585], [9.001, 3.795, 13.48], [10.062, 7.833, 14.667], [0.916, 2.902, 16.983], [1.648, 9.837, 14.599], [7.161, 8.205, 11.37], [5.074, 3.484, 14.199], [4.816, 1.555, 17.02], [10.094, 6.508, 16.782], [5.134, 2.759, 19.158], [6.463, 6.458, 19.25], [9.136, 7.739, 18.387], [0.706, 8.57, 16.916], [6.831, 5.018, 14.522], [0.452, 10.236, 16.053], [0.535, 4.585, 15.413], [9.333, 9.961, 15.427], [8.288, 1.434, 15.498], [0.157, 5.874, 13.137], [4.427, 0.396, 19.167], [5.645, 3.849, 20.998], [3.225, 5.847, 16.808], [-0.096, 7.782, 12.976], [-0.243, 0.164, 17.897]]}, "run_times": ["melt and quench of 2 cells with the learned potential PET-MAD, 64 runs (167 atoms): 3,317 to 6,830 s each on 4 vCPUs (AMD EPYC).", "r²SCAN relaxation, 128 runs (167 atoms): 148 to 882 s each on 16 vCPUs (AMD EPYC, Intel Xeon).", "HSE06 single point, 4 runs (167 atoms): 535 to 853 s each on 16 vCPUs (AMD EPYC, Intel Xeon)."]}